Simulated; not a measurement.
{"formula": "SmPaGe2O8", "space_group": "I-4m2", "property": "effective masses", "method": {"name": "r²SCAN without spin–orbit coupling or phonons, as the bare bands' conductivity masses, averaged over each edge's carriers at 300 K", "program": "Our DFT code and BoltzTraP2 26.3.1"}, "notes": ["A carrier's mass is the harmonic mean over directions.", "The distance to the next band is the least at one k-point, among the states within 0.1 eV of the edge.", "A density-of-states mass gives the effective density of states at 300 K, and can lie under the conductivity mass where a band isn't parabolic.", "Real 4f levels, which are left out, can lie within the gap, and then take the place of a band edge.", "Values are capped at 50 mₑ. A heavier mass is only rough, and the interpolation's noise can make it far too light.", "In reality an actinide's 5f bands are much changed by spin–orbit coupling and by correlation, which are left out, so the figures for any edge that is made of them are only a rough guide.", "Coordinates of k are in the reciprocal axes of the conventional cell.", "The remaining notes are on the crystal's structure and ground state.", "Few compounds of Pa have been made, so a missing competing phase is likelier than usual.", "Sm is calculated as trivalent, with its 4f electrons held in the core, so their moment and levels are left out. Its PAW file is pslibrary's, regenerated with an added f projector that was set by agreement with VASP.", "Sm's empty 4f level may really lie below the conduction band, and narrow the gap.", "Where empty 5f levels set the gap, that in r²SCAN can be far narrower than a hybrid functional's, and we haven't tested it against measurement.", "With spin–orbit coupling a gap in r²SCAN is usually too narrow, so it needn't be nearer the real one than the gap without.", "The ground state's values with spin–orbit coupling are our DFT code's without it, plus the changes that VASP finds in r²SCAN, since our DFT code can't add it with our PAW files that hold 4f electrons in the core."], "caution": "Some of these results are doubtful; see the notes after them.", "structure": {"cell": {"a": 7.101, "c": 6.431}, "sites": [["Sm", "2a", 0, 0, 0], ["Pa", "2c", 0, 0.5, 0.25], ["Ge", "2b", 0, 0, 0.5], ["Ge", "2d", 0, 0.5, 0.75], ["O", "8i", 0.1895, 0, 0.6756], ["O", "8i", 0.3218, 0, 0.0623]], "relaxed_in": "r²SCAN", "starting_structure": "a calculated one from the Alexandria database"}, "values": {"electron_mass_mₑ": 34, "electron_masses_by_direction_mₑ": {"in the ab plane": "over 50", "along c": 15}, "electron_density_of_states_mass_mₑ": 29, "effective_density_of_conduction_states_at_300_K_per_cm3": 4e+21, "conduction_bottom_at": "zone-boundary point k = (0.5, 0.5, 0.5)", "distance_to_the_next_conduction_band_eV": 0.01, "hole_mass_mₑ": 1.5, "hole_masses_by_direction_mₑ": {"in the ab plane": 1.0, "along c": 11}, "hole_density_of_states_mass_mₑ": 7.5, "effective_density_of_valence_states_at_300_K_per_cm3": 5.1e+20, "valence_top_at": "zone-boundary point k = (1, 0, 0)", "distance_to_the_next_valence_band_eV": 0.0}, "ground_state": {"method": "r²SCAN", "program": "our DFT code", "energy_above_hull_meV_per_atom": 30, "magnetic_order_without_4f_moments": "none"}, "notes_on_the_results": {"notes": ["Electrons, whose edge lies at the zone-boundary point k = (0.5, 0.5, 0.5): 95 mₑ in the ab plane and 14.8 along c, with a harmonic mean of 33.9. Their density-of-states mass, with all bands and valleys, is 29.4 mₑ. At the edge's own wavevector, the next band lies 0.12 eV higher. Among the states within 0.1 eV of the edge, that vertical distance falls to about 0.01 eV.", "Two bands meet at the valence top, to within 5 meV.", "HSE06 puts the conduction bottom at zone-boundary point k = (0.5, 0, 0.5), so the electrons' masses may differ from these.", "The remaining notes are on the crystal's structure and ground state.", "The ground state's band edges weren't searched for again with spin–orbit coupling, so its gap with that may be too wide."], "on_the_method": {"known_error": "We have no test on bands as narrow as its electrons', whose masses depend strongly on the functional, and whose real carriers often hop as small polarons."}}, "run_times": {"this_property": ["Our DFT code, r²SCAN single point with band energies, 2 runs (12 atoms, 4×4×4 k-mesh): 15 s (bands at 1 k-point) and 22 s (bands at 40 k-points) on 4 vCPUs (Intel Xeon).", "Our DFT code, r²SCAN single point with band energies, 5 runs (12 atoms, 4×4×4 k-mesh): from 14 s (bands at 241 k-points) to 36 s (bands at 320 k-points) on 16 vCPUs (Intel Xeon), summing to 2.0 min.", "BoltzTraP2, band interpolation and Boltzmann transport (12 atoms, 11 bands, 744 irreducible k-points): 36 s on 4 vCPUs (Intel Xeon).", "Together these used 36 vCPU-minutes."]}}